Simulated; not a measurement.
{"formula": "FrNb(AsO4)2", "space_group": "C2/m", "property": "electric field gradients and quadrupole couplings", "method": {"name": "r²SCAN", "program": "dft", "known_error": "In our tests on 74 crystals, 83 quadrupole couplings of various elements lay typically 10% from the measured ones, and within 25% four times in five, though small ones can be far off."}, "notes": ["The gradients are for atoms at rest. Vzz is the tensor's principal value of largest size. A coupling is the size of eQVzz/h, for the isotope's tabulated quadrupole moment Q (Stone, IAEA, INDC(NDS)-0833, 2021). A site's number counts its element's sites in the structure's order.", "We haven't compared a gradient at Fr with measurement, so the known error doesn't cover it.", "The values leave out spin–orbit coupling.", "The remaining notes are on the crystal's structure and ground state.", "Nearly all the compounds of Fr from which the hull is built are copies of like elements' compounds, so a missing competing phase is likelier than usual.", "In a wide-gap oxide of Ti, V, Nb, Ta, Mo or W, the gap in r²SCAN is typically 0 to 15% below the measured edge of absorption, by our tests."], "structure": {"cell": {"a": 8.841, "b": 5.482, "c": 9.164, "beta": 94.56}, "sites": [["Fr", "2a", 0, 0, 0], ["Nb", "2c", 0, 0, 0.5], ["As", "4i", 0.3649, 0, 0.6886], ["O", "4i", 0.2168, 0, 0.5571], ["O", "4i", 0.3189, 0, 0.857], ["O", "8j", 0.0278, 0.2531, 0.3502]], "relaxed_in": "r²SCAN", "starting_structure": "a guess, made by putting other elements into another crystal's structure, with its cell estimated from like compounds, by learned potentials and a fit to DFT's volumes"}, "values": {"sites": {"Fr": {"Vzz_1e21_V_per_m2": 9.9, "asymmetry": 0.75}, "Nb": {"Vzz_1e21_V_per_m2": 3.19, "asymmetry": 0.51, "isotope": "93Nb", "quadrupole_coupling_size_MHz": 24.7, "highest_NQR_line_MHz": 4.03}, "As": {"Vzz_1e21_V_per_m2": -12.3, "asymmetry": 0.16, "Vzz_axis": "towards a neighbouring O", "isotope": "75As", "quadrupole_coupling_size_MHz": 92.6, "highest_NQR_line_MHz": 46.5}, "O1": {"Vzz_1e21_V_per_m2": 11.9, "asymmetry": 0.01, "isotope": "17O", "quadrupole_coupling_size_MHz": 7.39, "highest_NQR_line_MHz": 2.22}, "O2": {"Vzz_1e21_V_per_m2": 14.9, "asymmetry": 0.01, "isotope": "17O", "quadrupole_coupling_size_MHz": 9.2, "highest_NQR_line_MHz": 2.76}, "O3": {"Vzz_1e21_V_per_m2": 12.1, "asymmetry": 0.05, "isotope": "17O", "quadrupole_coupling_size_MHz": 7.49, "highest_NQR_line_MHz": 2.25}}}, "ground_state": {"method": "r²SCAN", "program": "dft", "energy_above_hull_meV_per_atom": 0, "magnetic_order": "none"}, "notes_on_the_results": {"notes": ["By Löwdin's projections, As's p orbital along the axis of Vzz holds 0.65 electrons, and the two across it 0.66 each on average. These counts move charge from anions to cations, so they compare only between sites with like neighbours, and to about 0.03 electron. In our tests an imbalance of under 0.2 electron followed the gradient poorly."]}, "run_times": {"this_property": ["r²SCAN single point with electric field gradients (12 atoms, 180 k-points): 35 s on 4 vCPUs (Intel Xeon).", "r²SCAN single point (12 atoms, 180 k-points): 46 s on 4 vCPUs (Intel Xeon).", "Together these used 5.4 vCPU-minutes."]}}